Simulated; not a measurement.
{"formula": "CaZnGe", "space_group": "P6_3/mmc", "property": "relaxed structure and formation energy", "method": {"name": "r²SCAN", "program": "dft", "known_error": "On alloys and other crystals with few anions or none in our tests, it missed measured formation enthalpies by 0.05 eV per atom and volumes by 1.5% on average."}, "notes": ["A learned potential took the relaxation's first steps, and DFT finished it. No distortion of lower symmetry was looked for, except any that an order of spins or orbitals brings, so the crystal may be unstable against one.", "The hull is built from a list of measured and predicted phases of these elements, in the same method. Most of those were relaxed by a learned potential and then loosely by DFT, which in a few left the potential's cell as it was.", "The states at the Fermi level are averaged over about 0.1 eV.", "The formation energy is relative to fcc Ca, hcp Zn and diamond Ge."], "caution": "Some of these results are doubtful; see the notes after them.", "structure": {"cell": {"a": 4.256, "c": 8.266}, "sites": [["Ca", "2a", 0, 0, 0], ["Zn", "2c", "1/3", "2/3", 0.25], ["Ge", "2d", "1/3", "2/3", 0.75]], "relaxed_in": "r²SCAN", "before_relaxation": {"source": "a calculated one from the Materials Project", "space_group": "P6_3/mmc", "cell": {"a": 4.256, "c": 8.287}, "sites": [["Ca", "2a", 0, 0, 0], ["Zn", "2c", "1/3", "2/3", 0.25], ["Ge", "2d", "1/3", "2/3", 0.75]]}}, "values": {"formation_energy_eV_per_atom": -0.624, "energy_above_hull_meV_per_atom": 0, "cohesive_energy_eV_per_atom": 3.1, "band_gap_eV": 0.0, "states_at_fermi_level_per_eV_per_atom": 0.1, "unenhanced_sommerfeld_coefficient_mJ_per_K2_per_mol_of_atoms": 0.23, "density_g_per_cm3": 4.56, "volume_Å3_per_atom": 21.61, "magnetic_order": "none", "dimensions_of_bonding": 3, "is_polar": false, "nearest_neighbours_Å": {"Zn–Ge": 2.46, "Ca–Zn": 3.21}, "neighbours": {"Ca": "6 Zn at 3.21 Å and 6 Ge at 3.21 Å", "Zn": "3 Ge at 2.46 Å and 6 Ca at 3.21 Å", "Ge": "3 Zn at 2.46 Å and 6 Ca at 3.21 Å"}, "lowest_mixture_of_other_formulas": [{"formula": "Ca3Zn2Ge3", "space_group": "Cmcm", "share_of_atoms": 0.805, "formation_energy_eV_per_atom": -0.608, "structure_is_from": "Alexandria"}, {"formula": "Ca4Zn51", "space_group": "R-3", "share_of_atoms": 0.108, "formation_energy_eV_per_atom": -0.196, "structure_is_from": "the Materials Project"}, {"formula": "Ca3Zn4Ge4", "space_group": "Immm", "share_of_atoms": 0.087, "formation_energy_eV_per_atom": -0.498, "structure_is_from": "Alexandria"}], "energy_above_that_mixture_meV_per_atom": -70}, "notes_on_the_results": {"notes": ["Learned potentials relaxed some other structures of this formula and put them higher, and DFT didn't calculate them, so one may still be lower. The nearest is in space group Pnma, and is estimated to lie about 25 meV per atom higher.", "The relaxed crystal is itself among the listed phases, one from the Materials Project, and the Materials Project or the COD lists a sample in its space group.", "No lower state came from starting with parallel spins.", "It has no gap, as the valence and conduction bands overlap, by at least 0.35 eV."]}, "run_times": {"relaxation_and_ground_state": ["r²SCAN single point, 5 runs (6 atoms): from 5 s (320 k-points, light settings) to 17 s (320 k-points, spin-polarised, light settings) on 4 vCPUs, summing to 57 s.", "r²SCAN relaxation (6 atoms, 405 k-points, 4 steps): 22 s on 4 vCPUs (Intel Xeon Platinum 8488C).", "r²SCAN single point with band energies, 3 runs (6 atoms, 405 k-points): from 7 s (bands at 12 k-points) to 21 s (bands at 442 k-points) on 4 vCPUs (Intel Xeon 6975P-C), summing to 43 s.", "Together these used 8.1 vCPU-minutes."]}}